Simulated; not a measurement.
{"formula": "C20H24N2O6", "space_group": "P-1", "property": "refractive index and optical absorption", "method": {"name": "r²SCAN+rVV10 by independent particles, moved to HSE06's gap, without excitons, local fields, phonons or spin–orbit coupling", "program": "dft", "known_error": "In our tests on three crystals of molecules or rare-gas atoms the refractive index was 6 to 9% too high, partly because their relaxed cells are denser than the measured ones."}, "notes": ["Local fields, which are strong in a molecule or a molecular ion, would lower the index most along its bonds, and can halve the birefringence, though they hardly changed a carbonate's.", "The onsets rest on HSE06's gap, which is too narrow in such crystals, and leave out excitons, which lower a real edge and so take back much of that error, or reverse it. In our two tests, that gap lay 0.3 and 0.4 eV above the measured edge of absorption.", "Coordinates of k are in the reciprocal axes of the conventional cell.", "The remaining notes are on the crystal's structure and ground state.", "In a crystal of molecules, the gap in r²SCAN+rVV10 was typically 35 to 45% narrower than by G₀W₀ in our tests."], "structure": {"cell": {"a": 7.36, "b": 7.685, "c": 8.922, "alpha": 89.43, "beta": 74.75, "gamma": 65.93}, "sites": [["C", "2i", 0.0105, 0.2711, 0.0624], ["C", "2i", 0.1484, 0.8054, 0.6877], ["C", "2i", 0.2419, 0.471, 0.7277], ["C", "2i", 0.268, 0.4144, 0.3148], ["C", "2i", 0.3054, 0.0904, 0.4009], ["C", "2i", 0.3223, 0.5252, 0.2038], ["C", "2i", 0.3638, 0.2146, 0.2873], ["C", "2i", 0.4311, 0.7609, 0.9657], ["C", "2i", 0.4725, 0.4406, 0.0599], ["C", "2i", 0.4836, 0.8711, 0.8533], ["H", "2i", 0.0565, 0.1204, 0.0287], ["H", "2i", 0.0689, 0.6432, 0.0182], ["H", "2i", 0.1101, 0.0966, 0.5968], ["H", "2i", 0.1482, 0.296, 0.0567], ["H", "2i", 0.1354, 0.4079, 0.7202], ["H", "2i", 0.1491, 0.4847, 0.4229], ["H", "2i", 0.2604, 0.7481, 0.5719], ["H", "2i", 0.2458, 0.6796, 0.231], ["H", "2i", 0.3296, 0.3972, 0.8079], ["H", "2i", 0.3509, 0.4487, 0.6128], ["H", "2i", 0.3138, 0.8337, 0.0743], ["H", "2i", 0.4088, 1.0261, 0.8734], ["O", "2i", 0.0504, 0.9817, 0.7255], ["O", "2i", 0.1392, 0.1873, 0.5187], ["O", "2i", 0.4005, 0.9161, 0.3845], ["N", "2i", 0.1292, 0.6743, 0.7805]], "relaxed_in": "r²SCAN+rVV10", "starting_structure": "a measured one from the Crystallography Open Database"}, "values": {"refractive_index_at_long_wavelengths": 1.78, "electronic_permittivity": 3.18, "refractive_index_at_589_nm": 1.85, "refractive_index_at_589_nm_by_polarisation": {"at 26° from a": 1.52, "at 60° from c": 1.84, "at 37° from b": 2.15}, "birefringence_at_long_wavelengths": 0.511, "birefringence_at_589_nm": 0.631, "abbe_number": 13, "onset_of_direct_absorption_at_1_per_μm_eV": 3.65, "onset_above_band_gap_eV": 0.06, "onset_of_direct_absorption_at_10_per_μm_eV": 3.7, "direct_absorption_at_589_nm_per_μm": 0, "efficiency_of_an_ideal_solar_cell_0.5_μm_thick_by_direct_absorption_percent": 0.7}, "ground_state": {"method": "r²SCAN+rVV10", "program": "dft", "energy_above_hull_meV_per_atom": 149, "magnetic_order": "none"}, "notes_on_the_results": {"notes": ["Every transition is moved up by 0.68 eV, which makes the least direct gap 3.65 eV, as in HSE06. The band gap in HSE06 is 3.59 eV, and without phonons nothing is absorbed between the two.", "The transition across r²SCAN+rVV10's least direct gap, at the zone-boundary point k = (0.5, 0.5, 0.5), is allowed: its Kane energy 2|p|²/m is 1.93 eV, as a mean over polarisations.", "Some polarisation reaches 1 per μm at 3.65 eV, and at 4.30 eV all of them do, a spread of 0.64 eV. The first polarisation lies at 43° from b and the last at 16° from a, 87° apart.", "Up to 11 eV, the mean ε₂, smoothed by 0.1 eV, has 7 peaks, of which the lowest in energy and the most prominent are 5.8 at 3.9 eV, 1.4 at 4.5 eV, 3.2 at 5.7 eV and 3.5 at 6.5 eV.", "The remaining notes are on the crystal's structure and ground state.", "Its volume ends 6% smaller than in the measured structure from which it began. The calculation leaves out thermal and zero-point expansion."]}, "run_times": {"this_property": ["HSE06 single point with band energies (52 atoms, 3×3×3 k-mesh, bands at 7 k-points): 25 s on 32 vCPUs (Intel Xeon).", "r²SCAN+rVV10 single point with independent-particle optics (52 atoms, 48 k-points, 190 bands, k·p interpolation between the k-points): 69 s on 16 vCPUs (Intel Xeon).", "r²SCAN+rVV10 single point with independent-particle optics (52 atoms, 48 k-points, 1 k-point for the optics, 70 empty bands): 14 s on 16 vCPUs (AMD EPYC).", "Together these used 35 vCPU-minutes."]}}